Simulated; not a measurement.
{"property": "core-level binding energies and their shifts (XPS)", "surface": "Si(100)-(2×1), with one H on each dimer atom", "species": "InCl3 (indium trichloride), after a reaction on the surface. 1 of its Cl is bonded to 1 Si of the surface; its In is bonded to 1 Si of the surface. It has gone into one of the slab's bonds. Within the slab 1 Si–Si bond opened.", "structure_from": "r²SCAN+rVV10 in our DFT code relaxed it, after a search with a learned potential. That search was for the whole adsorbate and met this product on the way, so other products may lie lower, and the barrier to it wasn't calculated. In that functional it lies at -0.96 eV from the clean slab and the free adsorbate.", "series": ["Core levels of the products of the adsorption of the compounds MCl3 on Si(100)-(2×1), with one H on each dimer atom, changing the central atom M", "Core levels of the products of the adsorption of InCl3 on the metals, nitrides and oxides that meet in selective deposition, changing the surface", "Core levels of the products of the adsorption of InCl3 on Si(100), changing how the surface is ended"], "slab": "The slab was cut from the bulk crystal, with 7 atomic layers and an H-capped back. The lowest 2 layers and their H are held. Here its cell has 56 Si, 24 H, In and 3 Cl in all, on 1.18 nm², which makes 0.85 of the added species per nm². This is the flat monohydride, whereas a wafer that was last cleaned in HF is rougher and richer in H.", "definition": "A binding energy is the energy that takes one electron out of that atom's core shell, with the other electrons relaxed and the nuclei held, as in the main line of an X-ray photoelectron spectrum (XPS). It counts from the clean face's vacuum level, with the substrate's own lines held where they are on the clean face, as spectra are aligned in practice. A measured spectrum counts from the sample's Fermi level, and so lies several eV lower, so it's the distances between the lines here, the substrate's included, that compare with one. A shift is this line less the other, so that a positive one is a higher binding energy. Its initial-state part is the change in the depth of the shell's Kohn–Sham level without a hole, and its final-state part is the rest, which is negative where the hole is better screened. Satellites, multiplets and vibrations are left out.", "method": "Plane-wave PAW DFT in VASP 6.6.1, in r²SCAN, HSE06 and PBEsol, all on that one structure, with a cutoff of 450 eV, real-space projectors, Gaussian smearing of 0.05 eV, a shifted 2×2 mesh, and the Coulomb kernel cut off across the vacuum. The PAW files are Si_GW, H, In_d and Cl_GW. Each energy is the difference of two self-consistent total energies, with and without the hole (ΔSCF). The hole is spherical and has no spin, and the rest of the core is frozen. The runs have no spin. The electron leaves the slab. Our own classical correction turns the thin slab, with a hole in every cell, into a thick solid with one hole. It treats the hole as a charge in a layered dielectric (after Komsa and Pasquarello, Phys. Rev. Lett. 110, 095505, 2013), whose permittivity is the slab's own answer to a field in r²SCAN. With a hole the bands' fillings are held, with few or no empty bands, so VASP's warnings of too few bands and of their order are expected. The energy is minimised until a step gains under 3 meV, or for at most 16 steps (twice, if those still gain over 30), in PBEsol from the ground state's orbitals, and then in each other functional from the last one's. That aims at the state which grows out of the ground state, though where the hole pulls an empty level down, electrons can drift into it. HSE06 took one point of that mesh, plus r²SCAN's change from there to the whole mesh. Charges are Bader's, from critic2, and count the hole's own. They're only a rough guide to a shift, since a hole makes its atom's basin swell, and the border between two atoms of one element moves easily. So a species' gain of Bader electrons overstates what the hole draws from the slab, most of all where its atom is bonded to the surface. A bond here is a distance within about 0.4 Å of the sum of two covalent radii.", "scale": "The calculation gives only differences, so each functional is made to match one measured line of each element, which no shift depends on: In 3d5/2 at 443.9 eV from the Fermi level in indium (as given by the X-Ray Data Booklet), with HSE06 made to match r²SCAN on InMe3 gas instead; Cl 2p3/2 at 207.39 eV in HCl gas (as given by Beach, 1985); Si 2p3/2 at 107.1 eV in SiH4 gas (our estimate from the 107.3 eV that Ozaki et al., 2016 give for Si 2p, which we take for the doublet's centre). ", "known_errors": "Our lab check was on bare and ended faces of Si, Ge, diamond and SiC, small organic molecules on Si and Ge, and bare III–V faces. r²SCAN missed 31 measured shifts between two lines of one element in one sample by 0.12 eV on average, or 25% of their mean size (HSE06 by 0.12 eV and PBEsol by 0.14 eV), and by 0.6 at most, and had the right sign in 24 of the 25 of 0.2 eV or more. It missed 6 distances between lines of unlike elements by 0.17 eV on average, or 0.06% (HSE06 by 0.16 eV and PBEsol by 0.24 eV), and by 0.3 at most. In a change of those from one species or surface to another it missed by 0.23 eV, or 25% of the changes' mean size. That met our own marks. It had no case like this one, with such a species on this sort of substrate, so these values' errors may be larger. The scale of In is set in a metallic crystal, and carries over to other materials less well. On such scales r²SCAN's binding energies of gases were off from measurements by -0.1 to +0.1 eV for Sn, -1.2 to -0.3 eV for Ti, -1.1 to -0.3 eV for Cr, +0.3 to +0.4 eV for Fe and +0.2 to +0.9 eV for Co (at most 0.3%), and no other element was tested. A distance between such a line and another element's has that error too, and shifts between like compounds should be surer. On the molecules by which we chose the PAW files, r²SCAN's shifts differed on average from those of all-electron PySCF, whose whole core relaxes, by 0.04 eV for In (2%; 3 molecules; 0.08 eV in the final-state part alone), 0.09 eV for Cl (3%; 7 molecules; 0.03 eV in the final-state part alone) and 0.18 eV for Si (7%; 6 molecules; 0.11 eV in the final-state part alone). In tests on a few insulators and semiconductors, a line moved by 0.03 eV on average and 0.16 at most with the holes twice as far apart, at the same coverage (21 holes, in PBEsol); by 0.03 eV on average and 0.10 at most with a thicker slab (9 holes, in PBEsol); by 0.01 eV on average and 0.08 at most with a finer k-mesh (15 holes, in PBEsol); by 0.03 eV on average and 0.13 at most with a cutoff of 600 eV and exact projectors (9 holes, in r²SCAN). No shift of a surface species from a free molecule was checked against measurements, and such a one also has the error of the face's vacuum level. The lines are for this coverage, and include the field of the species in the other cells. In three PBEsol tests outside metals, a quarter of the coverage moved a line by 0.14 to 0.37 eV, or 14 to 27% of the species' change to the vacuum level. A line also depends on its structure: bonds 0.02 Å shorter moved one molecule's Hf 4f by 0.22 eV.", "substrate": {"about": "Its own lines are of a hole on one atom near the clean slab's middle, which is only 4 Å under its outermost atoms, moved by their initial-state shifts to the mean of that element's atoms there.", "binding_energy_eV": {"Si 2p3/2": {"r²SCAN": 103.85, "HSE06": 103.91, "PBEsol": 103.99}}, "standard_deviation_of_those_atoms'_levels_in_r²SCAN_eV": {"Si": 0.17}, "electronic_permittivity_in_the_slab's_middle_in_r²SCAN": 11.2, "change_of_the_vacuum_level_from_the_clean_face's_in_r²SCAN_eV": 1.17}, "lines": [{"line": "In 3d5/2", "atom": "In1", "which_is": "In in Cl3In, bonded to 3 Cl, and to Si of the surface", "atoms_like_it_with_itself": 1, "bond_lengths_ang": {"Cl": [2.35, 2.35, 2.73], "surface Si": [2.55]}, "height_over_the_clean_face's_outermost_heavy_atom_ang": 2.4, "binding_energy_eV": {"r²SCAN": 449.63, "HSE06": 449.65, "PBEsol": 449.48}, "shifts": [{"from": "free InCl3's In bonded to 3 Cl", "eV": {"r²SCAN": -3.66, "HSE06": -3.69, "PBEsol": -3.67}, "initial-state_part_in_r²SCAN_eV": -1.63, "final-state_part_in_r²SCAN_eV": -2.03}], "in_r²SCAN": {"bader_charge_without_and_with_the_hole_e": [1.17, 1.36], "species'_gain_of_bader_electrons_with_the_hole": 0.52, "correction_for_the_hole's_images_already_included_eV": 2.87}}, {"line": "Cl 2p3/2", "atom": "Cl2", "which_is": "Cl in Cl3In, bonded to In, and to Si of the surface", "atoms_like_it_with_itself": 1, "bond_lengths_ang": {"In": [2.73], "surface Si": [2.12]}, "height_over_the_clean_face's_outermost_heavy_atom_ang": 2.0, "binding_energy_eV": {"r²SCAN": 204.41, "HSE06": 204.39, "PBEsol": 204.32}, "shifts": [{"from": "free InCl3's Cl bonded to In", "eV": {"r²SCAN": -1.51, "HSE06": -1.54, "PBEsol": -1.64}, "initial-state_part_in_r²SCAN_eV": 0.35, "final-state_part_in_r²SCAN_eV": -1.86}], "in_r²SCAN": {"bader_charge_without_and_with_the_hole_e": [-0.73, -0.04], "species'_gain_of_bader_electrons_with_the_hole": 0.28, "correction_for_the_hole's_images_already_included_eV": 2.71}}, {"line": "Cl 2p3/2", "atom": "Cl3", "which_is": "Cl in Cl3In, bonded to In", "atoms_like_it_with_itself": 2, "bond_lengths_ang": {"In": [2.35]}, "height_over_the_clean_face's_outermost_heavy_atom_ang": 3.7, "binding_energy_eV": {"r²SCAN": 202.71, "HSE06": 202.69, "PBEsol": 202.73}, "shifts": [{"from": "free InCl3's Cl bonded to In", "eV": {"r²SCAN": -3.21, "HSE06": -3.23, "PBEsol": -3.23}, "initial-state_part_in_r²SCAN_eV": -1.68, "final-state_part_in_r²SCAN_eV": -1.53}], "in_r²SCAN": {"bader_charge_without_and_with_the_hole_e": [-0.59, 0.09], "species'_gain_of_bader_electrons_with_the_hole": 0.34, "correction_for_the_hole's_images_already_included_eV": 3.08}}, {"line": "Si 2p3/2", "atom": "Si4", "which_is": "surface Si bonded to H and 2 Si, and to Cl of the species", "atoms_like_it_with_itself": 1, "bond_lengths_ang": {"H": [1.49], "Si": [2.34, 2.34], "species Cl": [2.12]}, "height_over_the_clean_face's_outermost_heavy_atom_ang": 0.0, "binding_energy_eV": {"r²SCAN": 105.16, "HSE06": 105.24, "PBEsol": 105.12}, "shifts": [{"from": "the substrate's own line", "eV": {"r²SCAN": 1.32, "HSE06": 1.33, "PBEsol": 1.13}, "initial-state_part_in_r²SCAN_eV": 0.9, "final-state_part_in_r²SCAN_eV": 0.42}], "in_r²SCAN": {"bader_charge_without_and_with_the_hole_e": [0.98, 0.12], "correction_for_the_hole's_images_already_included_eV": 2.48}}, {"line": "Si 2p3/2", "atom": "Si5", "which_is": "surface Si bonded to H and 2 Si, and to In of the species", "atoms_like_it_with_itself": 1, "bond_lengths_ang": {"H": [1.5], "Si": [2.35, 2.35], "species In": [2.55]}, "height_over_the_clean_face's_outermost_heavy_atom_ang": 0.1, "binding_energy_eV": {"r²SCAN": 104.03, "HSE06": 104.09, "PBEsol": 104.14}, "shifts": [{"from": "the substrate's own line", "eV": {"r²SCAN": 0.18, "HSE06": 0.17, "PBEsol": 0.15}, "initial-state_part_in_r²SCAN_eV": -0.04, "final-state_part_in_r²SCAN_eV": 0.22}], "in_r²SCAN": {"bader_charge_without_and_with_the_hole_e": [0.5, -0.6], "correction_for_the_hole's_images_already_included_eV": 2.57}}], "agreement_of_the_functionals": {"shifts_whose_sign_they_agree_on": 5, "shifts_whose_sign_they_disagree_on": 0, "their_mean_span": "0.08 eV, or 4% of the shifts' mean size"}, "clean_face's_top_atoms'_binding_energies_in_r²SCAN_eV": ["Si bonded to H and 3 Si, 0.0 Å deep: 104.12", "Si bonded to 4 Si, 1.2 Å deep: 103.87"], "structure": {"about": "In Å, with z along the outward normal. The atoms with lines are numbered, and the rest of the species and the slab's nearest atoms follow.", "cell_ang": [[10.872, 0.0, 0.0], [0.0, 10.872, 0.0], [0.0, 0.0, 23.0]], "atoms": ["In1 0.00 0.00 0.00", "Cl2 -1.93 1.90 -0.39", "Cl3 -1.43 -1.33 1.30", "Si4 -2.35 2.34 -2.42", "Si5 0.75 -0.75 -2.32", "Cl 1.32 1.46 1.28", "H -3.39 3.38 -2.19", "H 1.78 -1.77 -1.94", "Si -0.65 3.44 -3.62", "Si -3.44 0.65 -3.62", "Si -0.80 -1.96 -3.61", "Si 1.96 0.79 -3.61", "H 3.26 2.22 -0.99", "H -2.23 -3.27 -0.99", "Si -4.85 2.08 -4.90", "Si -2.09 4.85 -4.89"]}, "run_times": ["the ground state of a slab in VASP, in PBEsol and then r²SCAN, with its answer to a field (84 atoms): 610 s on 16 vCPUs (AMD EPYC).", "the ground state of a slab in VASP, in PBEsol and then r²SCAN and then HSE06 (84 atoms): 651 s on 16 vCPUs (Intel Xeon).", "a core hole of a slab in VASP, in PBEsol and then r²SCAN, 5 runs (84 atoms): 179 to 365 s each on 16 vCPUs (AMD EPYC, Intel Xeon).", "a core hole of a slab in VASP, in PBEsol and then r²SCAN and then HSE06, 5 runs (84 atoms): 282 to 326 s each on 16 vCPUs (AMD EPYC)."]}